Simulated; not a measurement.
{"formula": "C26H28N6", "space_group": "P-1", "property": "band gap", "method": {"name": "HSE06, without phonons or spin–orbit coupling, but for the values that name the coupling", "program": "dft", "known_error": "In our tests on crystals of molecules or rare-gas atoms, HSE06's gap was 2 to 4.6 eV narrower than our G₀W₀'s and 3.8 narrower than one measured band gap, though 0.3 above one edge of absorption."}, "notes": ["Coordinates of k are in the reciprocal axes of the conventional cell."], "values": {"band_gap_eV": 4.49, "gap_type": "indirect, but nearly direct", "valence_top_at": "zone-boundary point k = (0, 0.5, 0)", "conduction_bottom_at": "zone-boundary point k = (0, 0.5, 0.5)", "least_direct_gap_eV": 4.51, "least_direct_gap_at": "zone-boundary point k = (0, 0.5, 0)", "band_gap_with_spin_orbit_eV": 4.49}, "structure": {"cell": {"a": 6.16, "b": 9.419, "c": 10.238, "alpha": 77.93, "beta": 90.59, "gamma": 73.23}, "sites": [["C", "2i", 0.0222, 0.0729, 0.1411], ["C", "2i", 0.0195, 0.7458, 0.4174], ["C", "2i", 0.0528, 0.0556, 0.7796], ["C", "2i", 0.0691, 0.9918, 0.5646], ["C", "2i", 0.0788, 0.6886, 0.9963], ["C", "2i", 0.146, 0.3052, 0.9847], ["C", "2i", 0.1782, 0.6211, 0.363], ["C", "2i", 0.2342, 0.3975, 0.2944], ["C", "2i", 0.2527, 0.0578, 0.1288], ["C", "2i", 0.3159, 0.1755, 0.0491], ["C", "2i", 0.404, 0.617, 0.3457], ["C", "2i", 0.4607, 0.3844, 0.2734], ["C", "2i", 0.4526, 0.5029, 0.6996], ["H", "2i", -0.0052, 0.153, 0.8262], ["H", "2i", 0.06, 0.7204, 0.5255], ["H", "2i", 0.0898, 0.8796, 0.6288], ["H", "2i", 0.1557, 0.2591, 0.5972], ["H", "2i", 0.1601, 0.3117, 0.2741], ["H", "2i", 0.1864, 0.3994, 0.9201], ["H", "2i", 0.2164, 0.5895, 0.0454], ["H", "2i", 0.2419, -0.0029, 0.5414], ["H", "2i", 0.2403, 0.0219, 0.7866], ["H", "2i", 0.2752, 0.5082, 0.71], ["H", "2i", 0.3782, 0.9539, 0.181], ["H", "2i", 0.494, 0.1677, 0.0385], ["H", "2i", 0.4645, 0.7064, 0.3699], ["H", "2i", 0.4353, 0.7097, 0.7653], ["N", "2i", 0.0416, 0.8958, 0.3594], ["N", "2i", 0.0943, 0.5128, 0.3374], ["N", "2i", 0.1412, 0.8018, 0.9199]], "relaxed_in": "r²SCAN+rVV10", "starting_structure": "a measured one from the Crystallography Open Database"}, "ground_state": {"method": "r²SCAN+rVV10", "program": "dft", "energy_above_hull_meV_per_atom": 194, "band_gap_eV": 3.43, "magnetic_order": "none"}, "notes_on_the_results": {"notes": ["Spin–orbit coupling doesn't change the gap in r²SCAN on this structure, and so is taken not to change HSE06's.", "The remaining notes are on the crystal's structure and ground state.", "Its volume ends 7% smaller than in the measured structure from which it began. The calculation leaves out thermal and zero-point expansion."]}, "run_times": {"this_property": ["HSE06 single point with band energies (60 atoms, 12 k-points, bands at 6 k-points): 22 s on 16 vCPUs (AMD EPYC).", "r²SCAN single point, 2 runs (60 atoms): 6 s (16 k-points) and 15 s (72 k-points) on 16 vCPUs (AMD EPYC).", "r²SCAN single point with band energies, 2 runs (60 atoms, 16 k-points): 9 s (bands at 15 k-points) and 14 s (bands at 85 k-points) on 16 vCPUs (AMD EPYC).", "r²SCAN+SOC single point with band energies (60 atoms, 16 k-points, with a search for the band edges over many further k-points): 24 s on 16 vCPUs (AMD EPYC).", "Together these used 24 vCPU-minutes.", "Of these, the runs added for a study of the band edges with spin–orbit coupling (methods run: r²SCAN, r²SCAN+SOC) used 18 vCPU-minutes.", "A calculation may also rest on runs that weren't added for it."]}}